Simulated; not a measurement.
{"formula": "SrMnCoP2", "space_group": "I-4m2", "property": "electric field gradients and quadrupole couplings", "method": {"name": "r²SCAN", "program": "dft", "known_error": "In our tests on 74 crystals, none a known magnet or with a U, 83 quadrupole couplings lay typically 10% from the measured ones, but small ones can be far off, and in four salts with nearly degenerate d orbitals Fe's Mössbauer splittings were mostly 1.6 to 3 times too large."}, "notes": ["The gradients are for atoms at rest. Vzz is the tensor's principal value of largest size. A coupling is the size of eQVzz/h, for the isotope's tabulated quadrupole moment Q (Stone, IAEA, INDC(NDS)-0833, 2021).", "The gradients are those of the magnetic state, whose order, uneven filling of the orbitals or slight distortion can give a site a gradient or an asymmetry that the structure's symmetry forbids. Where it makes a site's atoms differ, the largest is given. An NQR line leaves out the hyperfine field of that order, which would split it.", "The remaining notes are on the crystal's structure and ground state.", "r²SCAN puts the magnetic metals Cr, Fe and Co too low in energy beside many of their compounds, so one that has been made can seem unstable, most of all where that element is among its competing phases.", "r²SCAN can give a metal moments that are too large, or that the real one lacks, and can choose the wrong order."], "caution": "Some of these results are doubtful; see the notes after them.", "structure": {"cell": {"a": 3.832, "c": 12.074}, "sites": [["Sr", "2a", 0, 0, 0], ["Mn", "2c", 0, 0.5, 0.25], ["Co", "2d", 0, 0.5, 0.75], ["P", "4e", 0, 0, 0.3548]], "relaxed_in": "r²SCAN", "starting_structure": "a calculated one from the Open Quantum Materials Database"}, "values": {"sites": {"Sr": {"Vzz_1e21_V_per_m2": -2.29, "asymmetry": 0.0, "isotope": "87Sr", "quadrupole_coupling_size_MHz": 16.9, "highest_NQR_line_MHz": 2.81}, "Mn": {"Vzz_1e21_V_per_m2": 2.67, "asymmetry": 0.0, "isotope": "55Mn", "quadrupole_coupling_size_MHz": 21.3, "highest_NQR_line_MHz": 6.39}, "Co": {"Vzz_1e21_V_per_m2": -1.56, "asymmetry": 0.0, "Vzz_axis": "along c", "isotope": "59Co", "quadrupole_coupling_size_MHz": 15.9, "highest_NQR_line_MHz": 3.4}, "P": {"Vzz_1e21_V_per_m2": 1.75, "asymmetry": 0.38}}}, "ground_state": {"method": "r²SCAN", "program": "dft", "energy_above_hull_meV_per_atom": 62, "magnetic_order": "ferrimagnetic"}, "notes_on_the_results": {"notes": ["By Löwdin's projections, Co's d orbitals hold 7.89 electrons, and dxy + dx²−y² − (dxz + dyz)/2 − dz² is −0.18, with z along the axis of Vzz. These counts move charge from anions to cations, so they compare only between sites with like neighbours, and to about 0.03 electron. A positive imbalance makes Vzz more positive, but uneven p orbitals, which aren't counted, often outweigh it.", "At Sr, Mn and P, a coarser mesh of k-points may change the gradient by up to a quarter, or by 0.04 × 10²¹ V/m² where it is small."]}, "run_times": {"this_property": ["r²SCAN single point with electric field gradients (5 atoms, 4,608 k-points, spin-polarised): 61 s on 16 vCPUs (AMD EPYC).", "r²SCAN single point with electric field gradients (5 atoms, 2,304 k-points, spin-polarised): 1.8 min on 4 vCPUs (AMD EPYC).", "r²SCAN single point (5 atoms, 972 k-points, spin-polarised): 61 s on 4 vCPUs (AMD EPYC).", "Together these used 28 vCPU-minutes."]}}